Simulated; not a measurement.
{"formula": "FeOF", "space_group": "Pmn2_1", "property": "relaxed structure and formation energy", "method": {"name": "r²SCAN+U (U = 2.5 eV on Fe)", "program": "dft", "known_error": "On oxides and halides with a U in our tests, it missed measured formation enthalpies by 0.03 eV per atom and volumes by 1% on average. Its competing phases and elements may have used any of our builds. Put on one zero, their energies agreed within 0.13 meV per atom in nine of ten, but about one magnetic run in fifty ended in another state."}, "notes": ["A learned potential took the relaxation's first steps, and DFT finished it. No distortion of lower symmetry was looked for, except any that an order of spins or orbitals brings, so the crystal may be unstable against one.", "The hull is built from a list of measured and predicted phases of these elements, in the same method. Most of those were relaxed by a learned potential and then loosely by DFT, which in a few left the potential's cell as it was.", "The energies of the metals with a U, and of O₂, F₂ and Cl₂, each have a shift that is fitted to measured formation enthalpies.", "In our tests on fluorides of Cr and Co, the method favoured the metal's higher valence by about 0.2 eV per metal atom, which bears on the energy above the hull.", "The formation energy is relative to Fe's fitted energy, O₂'s fitted energy and F₂'s fitted energy.", "The relaxed crystal is itself among the listed phases, one from the Materials Project.", "A non-collinear magnetic order, of which none was calculated, may be lower.", "In our tests on oxides, the gap in r²SCAN with a U missed measured ones by 0.5 eV on average, and was about as often too wide as too narrow.", "r²SCAN+U can choose the wrong magnetic order, or give one to a crystal that really has none."], "structure": {"cell": {"a": 3.044, "b": 4.641, "c": 4.695}, "sites": [["Fe", "2a", 0, 0.2078, 0], ["O", "2a", 0, 0.9474, 0.3061], ["F", "2a", 0, 0.5494, 0.7]], "relaxed_in": "r²SCAN+U (U = 2.5 eV on Fe)", "before_relaxation": {"source": "a calculated one from the Materials Project", "space_group": "Pmn2_1", "cell": {"a": 3.07, "b": 4.672, "c": 4.676}, "sites": [["Fe", "2a", 0, 0.2132, 0], ["O", "2a", 0, 0.9407, 0.3105], ["F", "2a", 0, 0.5549, 0.7114]]}}, "values": {"formation_energy_eV_per_atom": -2.112, "energy_above_hull_meV_per_atom": 7, "band_gap_eV": 2.81, "gap_is_direct": false, "least_direct_gap_eV": 2.89, "density_g_per_cm3": 4.55, "volume_Å3_per_atom": 11.05, "magnetic_order": "antiferromagnetic", "kind_of_order_is_decided_in_this_method": true, "net_moment_μB_per_formula_unit": 0.0, "dimensions_of_bonding": 3, "is_polar": true, "nearest_neighbours_Å": {"Fe–O": 1.88, "Fe–F": 2.11}, "neighbours": {"Fe": "3 O (1 at 1.88 and 2 at 1.91 Å) and 3 F (2 at 2.11 and 1 at 2.12 Å) [FeO₃F₃ octahedron, uneven bonds, angles 81 to 105°]", "O": "3 Fe (1 at 1.88 and 2 at 1.91 Å)", "F": "3 Fe (2 at 2.11 and 1 at 2.12 Å)"}, "shortest_distances_of_other_pairs_Å": {"Fe–Fe": 3.04}, "lowest_mixture_of_other_formulas": [{"formula": "Fe2O3", "space_group": "R-3c", "share_of_atoms": 0.556, "formation_energy_eV_per_atom": -1.703, "structure_is_from": "the Materials Project"}, {"formula": "FeF3", "space_group": "R-3c", "share_of_atoms": 0.444, "formation_energy_eV_per_atom": -2.638, "structure_is_from": "the Materials Project"}], "energy_above_that_mixture_meV_per_atom": 7}, "measured": ["Measured on FeOF (rutile, P42/mnm): density 4.56 g/cm³ (X-ray density, X-ray cell).", "Measured on FeOF (rutile, P42/mnm): density 4.53 g/cm³ (directly observed density).", "Measured on FeOF (rutile, P42/mnm): density 4.58 g/cm³ (X-ray density, X-ray cell)."], "notes_on_the_results": {"notes": ["Through its 3 O and 3 F, Fe shares edges with 2 Fe, and corners with 8 Fe (Fe–O/F–Fe 127 to 134°).", "Another structure of this formula, one from the Materials Project in space group P4_2/m, lies 5 meV per atom below the crystal, which counts as a tie, and has nearly the same volume.", "Occupations of the d shells' natural orbitals, out of 1 for each spin, with U = 2.5 eV on Fe: Fe, majority 1.00, 0.99 × 4 and minority 0.24, 0.23, 0.13, 0.12, 0.08.", "The band gap is indirect, from a point near k = (0, 0.27, 0.22) to Γ. The least direct gap lies at the zone-boundary point k = (0, 0.5, 0). Here k is in the reciprocal axes of the conventional cell."]}, "run_times": {"relaxation_and_ground_state": ["The learned potential PET-OMat, first guess at the structure, which DFT may not use (6 atoms): 9 s on 4 vCPUs (Intel Xeon).", "r²SCAN+U single point, 19 runs: from 6 s (6 atoms, 128 k-points, light settings) to 23 s (6 atoms, 540 k-points, spin-polarised) on 4 vCPUs (AMD EPYC), summing to 3.7 min.", "r²SCAN+U relaxation, 3 runs (spin-polarised): from 14 s (6 atoms, 128 k-points, 6 steps) to 16 s (6 atoms, 128 k-points, 7 steps) on 4 vCPUs (AMD EPYC), summing to 45 s.", "r²SCAN+U relaxation (24 atoms, 32 k-points, spin-polarised, 6 steps): 24 s on 16 vCPUs (AMD EPYC).", "r²SCAN+U single point with band energies (6 atoms, 540 k-points, bands at 254 k-points, spin-polarised): 14 s on 16 vCPUs (AMD EPYC).", "r²SCAN+U single point with band energies, 2 runs (6 atoms, 540 k-points, spin-polarised): 23 s (bands at 20 k-points) and 25 s (bands at 80 k-points) on 4 vCPUs (AMD EPYC).", "Together these used 32 vCPU-minutes."]}}